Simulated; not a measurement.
{"material": "ZrZn on CdSe(000-1)", "family": "metallic compounds on III–V and II–VI semiconductors", "design": {"semiconductor": "CdSe", "face": "(000-1)", "contact": "ZrZn"}, "name": "ZrZn on CdSe(000-1)", "semiconductor": "CdSe", "semiconductor_face": "(000-1)", "contact": "ZrZn", "contact_structure": "relaxed from COD 1540230", "contact_space_group": "Pm-3m", "spin": "none, so any magnetic order is left out", "terminating_element": null, "segregated_element": null, "method": "Periodic cells of alternating semiconductor and contact, each with two interfaces and its own orientation of the contact, which takes the strain. The learned potential PET-MAD chose each cell's endings and arrangement. Our DFT code then relaxed all but the semiconductor's middle in r²SCAN (PAW, 480 eV). A barrier joins r²SCAN's Fermi level to the bulk's HSE06 band edges through the electrostatic potential in that middle, with spin–orbit coupling in the valence edge. It is the named face's, and the interface energy is the mean of that face's and the opposite one's. The interface energy is against the bulk semiconductor and the strained contact, whose strain energy is the learned potential's, at the chemical potentials given, which are in the middle of any range that is left free, and against the pure element for any added atoms. That with no reservoir has each cell at the potentials that favour it least, of those that the two crystals allow. A relaxation has settled once its forces are under 0.12 eV/Å and the next step promises under 0.03 eV, or once they are under 0.35 eV/Å and two steps have gained under 0.03 eV.", "check_against_measurements": {"summary": "This method failed its comparison with measurements on such contacts. Against 47 published barriers of cleanly laid contacts on III–V crystals, nearly all pure metals and two on an antimony-covered face, it was 0.30 eV off (root mean square), and 0.19 eV too low on average. The difference between two contacts on one crystal was 0.22 eV off, which is worse than the 0.17 eV of predicting none, though the difference between two semiconductors under one metal did beat that. These compounds, the ordered alloys and interface energies are unchecked. So these values are this method's, and aren't known to be a real contact's.", "properties": {}}, "notes": ["on this polar face the barrier is rough, as the potential's slope in the semiconductor's middle is followed in a straight line to the face", "every interface is clean and at 0 K; the search lets the outer 3 to 4 Å of each crystal mix, which for a reactive metal can take up most or all of the contact, as that may be only 11 Å thick", "the search is short and can miss the lowest arrangement, and the barriers have no image lowering or band bending", "the k-mesh is shifted to leave out the zone's centre, so states at a band's very edge aren't sampled; a negative barrier means that the Fermi level lies in the band, and its size is rough", "VASP supplied the band edges' small steps from the k-mesh to the true extrema, and the spin–orbit shift", "the search could add or remove outer atoms, so the element that meets the contact needn't be the one that usually ends this face", "the comparison with measurements above has no II–VI crystal; in a separate one, electron barriers on ZnS, ZnTe and CdTe were nearly 0.4 eV too low"], "caution": "Some of these results are doubtful; see the notes after them.", "electron_barrier_eV": 0.28, "hole_barrier_eV": 1.14, "hse06_band_gap_eV": 1.41, "interface_energy_J_per_m2": -0.24, "interface_energy_with_no_reservoir_J_per_m2": 0.43, "values_are": "means over the cells", "cells_without_a_result": 0, "barrier_standard_error_eV": 0.14, "barrier_standard_error_is": "from the 0.14 eV by which such a contact's cells usually scatter", "chemical_potentials_against_the_elements_eV": {"Cd": -0.76, "Se": -0.76, "Zr": -0.33, "Zn": -0.33}, "cells": [{"contact_face": "(210)", "contact_strains_percent": [1.3, -1.9], "area_angstrom2": 98.1, "formula": "Cd42Se51Zn32Zr36", "electron_barrier_eV": 0.28, "hole_barrier_eV": 1.14, "interface_energy_J_per_m2": -0.24, "rough_electron_barrier_at_the_opposite_face_eV": -0.7, "depth_of_the_deepest_atom_whose_bonding_differs_from_the_bulks_angstrom": 4.1, "k_mesh": [4, 2, 1], "largest_force_eV_per_angstrom": 0.066, "relaxation_settled": true, "thickest_mixed_layer_angstrom": 0.2, "contact_atoms": 68, "contact_atoms_over_3.6_angstrom_from_the_semiconductors": 37, "structure_from_the_learned_potential": {"lattice_angstrom": [[6.519, 3.764, 0.0], [-6.519, 11.292, 0.0], [-2.087, 3.62, 40.027]], "species": ["Zr", "Zr", "Zr", "Zr", "Zn", "Zn", "Zn", "Zn", "Zr", "Zr", "Zr", "Zr", "Zn", "Zn", "Zn", "Zn", "Zr", "Zr", "Zr", "Zr", "Se", "Se", "Se", "Se", "Se", "Se", "Se", "Se", "Cd", "Cd", "Cd", "Cd", "Cd", "Cd", "Se", "Se", "Se", "Se", "Se", "Se", "Cd", "Cd", "Cd", "Cd", "Cd", "Cd", "Se", "Se", "Se", "Se", "Se", "Se", "Cd", "Cd", "Cd", "Cd", "Cd", "Cd", "Se", "Se", "Se", "Se", "Se", "Se", "Cd", "Cd", "Cd", "Cd", "Cd", "Cd", "Se", "Se", "Se", "Se", "Se", "Se", "Cd", "Cd", "Cd", "Cd", "Cd", "Cd", "Se", "Se", "Se", "Se", "Se", "Se", "Cd", "Cd", "Cd", "Cd", "Cd", "Cd", "Se", "Se", "Se", "Se", "Se", "Se", "Cd", "Cd", "Cd", "Cd", "Cd", "Se", "Se", "Se", "Se", "Cd", "Se", "Se", "Se", "Zr", "Zr", "Zr", "Zr", "Zn", "Zn", "Zn", "Zn", "Zr", "Zr", "Zr", "Zr", "Zn", "Zn", "Zn", "Zn", "Zr", "Zr", "Zr", "Zr", "Zn", "Zn", "Zn", "Zn", "Zr", "Zr", "Zr", "Zr", "Zn", "Zn", "Zn", "Zn", "Zr", "Zr", "Zr", "Zr", "Zn", "Zn", "Zn", "Zn", "Zr", "Zr", "Zr", "Zr", "Zn", "Zn", "Zn", "Zn"], "cartesian_positions_angstrom": [[0.952, 13.007, -16.14], [2.586, 10.165, -16.139], [5.825, 4.558, -16.149], [4.204, 7.366, -16.152], [-2.802, 8.936, -15.437], [-4.45, 11.794, -15.442], [-1.151, 6.14, -15.402], [0.463, 3.348, -15.409], [-1.554, 11.564, -14.695], [3.337, 3.127, -14.661], [0.099, 8.722, -14.644], [1.74, 5.941, -14.619], [1.357, 11.338, -13.93], [-0.294, 14.208, -13.932], [3.039, 8.541, -13.894], [4.656, 5.759, -13.891], [-3.923, 10.198, -13.025], [-2.266, 7.386, -13.0], [1.004, 1.753, -13.012], [-0.602, 4.587, -12.993], [-1.256, 9.884, -12.508], [-2.854, 12.67, -12.506], [0.394, 7.084, -12.395], [2.068, 4.219, -12.41], [-4.414, 8.042, -11.612], [-6.03, 10.858, -11.614], [-2.728, 5.249, -11.556], [-1.066, 2.428, -11.547], [2.203, 3.846, -9.594], [0.099, 7.507, -9.583], [-2.093, 3.803, -9.181], [6.524, 3.831, -9.018], [2.228, 11.276, -8.987], [-2.184, 11.291, -9.247], [-0.022, 12.54, -8.402], [2.227, 1.38, -8.5], [2.148, 8.731, -8.404], [-2.031, 8.774, -8.499], [4.282, 5.021, -8.406], [0.098, 5.069, -8.499], [0.0, 12.546, -5.757], [2.173, 1.255, -5.757], [2.173, 8.782, -5.757], [-2.173, 8.782, -5.757], [4.346, 5.018, -5.757], [0.0, 5.018, -5.757], [2.173, 11.292, -4.877], [-2.173, 11.292, -4.877], [4.346, 7.528, -4.877], [0.0, 7.528, -4.877], [0.0, 0.0, -4.877], [2.173, 3.764, -4.877], [2.173, 11.292, -2.212], [-2.173, 11.292, -2.212], [4.346, 7.528, -2.212], [0.0, 7.528, -2.212], [0.0, 0.0, -2.212], [2.173, 3.764, -2.212], [0.0, 12.546, -1.332], [2.173, 1.255, -1.332], [2.173, 8.782, -1.332], [-2.173, 8.782, -1.332], [4.346, 5.018, -1.332], [0.0, 5.018, -1.332], [0.0, 12.546, 1.332], [2.173, 1.255, 1.332], [2.173, 8.782, 1.332], [-2.173, 8.782, 1.332], [4.346, 5.018, 1.332], [0.0, 5.018, 1.332], [2.173, 11.292, 2.212], [-2.173, 11.292, 2.212], [4.346, 7.528, 2.212], [0.0, 7.528, 2.212], [0.0, 0.0, 2.212], [2.173, 3.764, 2.212], [2.173, 11.292, 4.877], [-2.173, 11.292, 4.877], [4.346, 7.528, 4.877], [0.0, 7.528, 4.877], [0.0, 0.0, 4.877], [2.173, 3.764, 4.877], [0.0, 12.546, 5.757], [2.173, 1.255, 5.757], [2.173, 8.782, 5.757], [-2.173, 8.782, 5.757], [4.346, 5.018, 5.757], [0.0, 5.018, 5.757], [-0.092, 12.557, 8.39], [2.257, 1.056, 8.404], [2.109, 8.87, 8.402], [-2.145, 8.929, 8.458], [4.48, 5.034, 8.399], [-0.04, 5.04, 8.41], [2.208, 3.719, 8.998], [2.156, 11.36, 9.286], [-2.132, 11.333, 9.534], [4.303, 7.536, 9.342], [0.016, 7.553, 9.364], [6.521, 3.75, 9.491], [1.53, 3.08, 11.364], [-1.143, 3.089, 11.626], [1.062, 11.155, 11.74], [-0.474, 13.554, 11.822], [0.55, 8.156, 11.922], [-1.856, 6.736, 12.692], [3.317, 2.13, 13.093], [-1.645, 10.427, 13.204], [1.548, 5.379, 13.2], [2.36, 9.298, 13.792], [0.056, 0.327, 14.113], [-1.816, 3.308, 14.274], [-4.79, 8.666, 14.337], [0.982, 2.912, 14.411], [-3.77, 11.291, 14.625], [-2.142, 8.412, 14.764], [-0.529, 5.683, 14.788], [3.824, 2.688, 15.535], [-0.945, 10.985, 15.578], [2.318, 5.388, 15.594], [0.695, 8.31, 15.673], [5.235, 5.263, 16.303], [0.298, 13.699, 16.331], [3.506, 8.061, 16.521], [1.913, 10.824, 16.553], [1.567, 1.328, 16.993], [-1.775, 6.836, 17.102], [-0.018, 4.011, 17.08], [-3.336, 9.732, 17.108], [-2.191, 12.264, 17.754], [2.727, 3.81, 17.812], [1.042, 6.579, 17.89], [-0.609, 9.41, 17.903], [5.48, 3.529, 18.614], [3.89, 6.294, 18.678], [2.192, 9.129, 18.769], [0.551, 12.03, 18.676], [0.146, 2.283, 19.353], [-1.487, 5.101, 19.365], [-3.148, 7.952, 19.381], [-4.773, 10.801, 19.297], [2.921, 2.028, 20.08], [1.301, 4.815, 20.131], [-0.362, 7.663, 20.148], [-2.022, 10.543, 20.109], [4.05, 4.54, 20.899], [2.413, 7.357, 20.895], [0.747, 10.225, 20.883], [-0.865, 13.048, 20.863], [0.298, 0.501, 21.605], [-1.336, 3.323, 21.608], [-2.988, 6.154, 21.592], [-4.627, 9.012, 21.583], [1.441, 3.042, 22.359], [-0.205, 5.872, 22.358], [-1.848, 8.711, 22.357], [-3.464, 11.528, 22.352], [4.223, 2.754, 23.103], [2.57, 5.604, 23.096], [0.92, 8.434, 23.09], [-0.697, 11.244, 23.099]]}, "structure_relaxed_in_r2scan": {"lattice_angstrom": [[6.519, 3.764, 0.0], [-6.519, 11.292, 0.0], [-2.335, 3.479, 40.156]], "species": ["Zr", "Zr", "Zr", "Zr", "Zn", "Zn", "Zn", "Zn", "Zr", "Zr", "Zr", "Zr", "Zn", "Zn", "Zn", "Zn", "Zr", "Zr", "Zr", "Zr", "Se", "Se", "Se", "Se", "Se", "Se", "Se", "Se", "Cd", "Cd", "Cd", "Cd", "Cd", "Cd", "Se", "Se", "Se", "Se", "Se", "Se", "Cd", "Cd", "Cd", "Cd", "Cd", "Cd", "Se", "Se", "Se", "Se", "Se", "Se", "Cd", "Cd", "Cd", "Cd", "Cd", "Cd", "Se", "Se", "Se", "Se", "Se", "Se", "Cd", "Cd", "Cd", "Cd", "Cd", "Cd", "Se", "Se", "Se", "Se", "Se", "Se", "Cd", "Cd", "Cd", "Cd", "Cd", "Cd", "Se", "Se", "Se", "Se", "Se", "Se", "Cd", "Cd", "Cd", "Cd", "Cd", "Cd", "Se", "Se", "Se", "Se", "Se", "Se", "Cd", "Cd", "Cd", "Cd", "Cd", "Se", "Se", "Se", "Se", "Cd", "Se", "Se", "Se", "Zr", "Zr", "Zr", "Zr", "Zn", "Zn", "Zn", "Zn", "Zr", "Zr", "Zr", "Zr", "Zn", "Zn", "Zn", "Zn", "Zr", "Zr", "Zr", "Zr", "Zn", "Zn", "Zn", "Zn", "Zr", "Zr", "Zr", "Zr", "Zn", "Zn", "Zn", "Zn", "Zr", "Zr", "Zr", "Zr", "Zn", "Zn", "Zn", "Zn", "Zr", "Zr", "Zr", "Zr", "Zn", "Zn", "Zn", "Zn"], "cartesian_positions_angstrom": [[1.112, 13.105, -16.261], [2.691, 10.184, -16.273], [5.891, 4.653, -16.264], [4.225, 7.39, -16.315], [-2.674, 8.919, -15.566], [-4.391, 11.911, -15.57], [-1.068, 6.11, -15.443], [0.467, 3.464, -15.457], [-1.41, 11.636, -14.915], [3.295, 3.337, -14.756], [0.245, 8.598, -14.735], [1.757, 5.969, -14.619], [1.424, 11.259, -14.134], [-0.334, 14.293, -14.136], [3.154, 8.508, -14.027], [4.659, 5.906, -14.027], [-4.097, 10.105, -13.236], [-2.329, 7.3, -13.086], [0.874, 1.756, -13.116], [-0.609, 4.599, -12.98], [-1.389, 9.815, -12.968], [-2.992, 12.603, -12.997], [0.337, 7.097, -12.332], [2.033, 4.169, -12.358], [-4.515, 7.988, -11.757], [-6.132, 10.82, -11.762], [-2.807, 5.21, -11.611], [-1.151, 2.392, -11.61], [2.218, 3.896, -9.629], [0.158, 7.471, -9.613], [-2.078, 3.792, -9.31], [6.489, 3.833, -9.183], [2.22, 11.22, -9.155], [-2.204, 11.26, -8.789], [0.03, 12.558, -8.394], [2.172, 1.397, -8.484], [2.174, 8.718, -8.388], [-2.035, 8.69, -8.482], [4.297, 5.026, -8.39], [0.093, 5.049, -8.468], [0.0, 12.546, -5.757], [2.173, 1.255, -5.757], [2.173, 8.782, -5.757], [-2.173, 8.782, -5.757], [4.346, 5.018, -5.757], [0.0, 5.018, -5.757], [2.173, 11.292, -4.877], [-2.173, 11.292, -4.877], [4.346, 7.528, -4.877], [0.0, 7.528, -4.877], [0.0, 0.0, -4.877], [2.173, 3.764, -4.877], [2.173, 11.292, -2.212], [-2.173, 11.292, -2.212], [4.346, 7.528, -2.212], [0.0, 7.528, -2.212], [0.0, 0.0, -2.212], [2.173, 3.764, -2.212], [0.0, 12.546, -1.332], [2.173, 1.255, -1.332], [2.173, 8.782, -1.332], [-2.173, 8.782, -1.332], [4.346, 5.018, -1.332], [0.0, 5.018, -1.332], [0.0, 12.546, 1.332], [2.173, 1.255, 1.332], [2.173, 8.782, 1.332], [-2.173, 8.782, 1.332], [4.346, 5.018, 1.332], [0.0, 5.018, 1.332], [2.173, 11.292, 2.212], [-2.173, 11.292, 2.212], [4.346, 7.528, 2.212], [0.0, 7.528, 2.212], [0.0, 0.0, 2.212], [2.173, 3.764, 2.212], [2.173, 11.292, 4.877], [-2.173, 11.292, 4.877], [4.346, 7.528, 4.877], [0.0, 7.528, 4.877], [0.0, 0.0, 4.877], [2.173, 3.764, 4.877], [0.0, 12.546, 5.757], [2.173, 1.255, 5.757], [2.173, 8.782, 5.757], [-2.173, 8.782, 5.757], [4.346, 5.018, 5.757], [0.0, 5.018, 5.757], [-0.081, 12.558, 8.41], [2.274, 1.061, 8.424], [2.119, 8.836, 8.412], [-2.116, 8.916, 8.47], [4.5, 5.03, 8.414], [-0.018, 5.034, 8.427], [2.238, 3.721, 9.005], [2.187, 11.335, 9.202], [-2.118, 11.313, 9.52], [4.32, 7.529, 9.332], [0.031, 7.538, 9.364], [6.544, 3.754, 9.477], [1.578, 3.169, 11.414], [-1.11, 3.104, 11.634], [1.178, 11.188, 11.712], [-0.247, 13.597, 11.909], [0.476, 8.198, 11.964], [-1.867, 6.773, 12.694], [3.403, 2.269, 13.172], [-1.589, 10.554, 13.267], [1.589, 5.455, 13.214], [2.371, 9.327, 13.798], [0.187, 0.413, 14.238], [-1.824, 3.376, 14.231], [-4.58, 8.81, 14.654], [0.98, 3.053, 14.438], [-3.622, 11.435, 14.689], [-1.929, 8.457, 14.757], [-0.455, 5.762, 14.849], [3.763, 2.827, 15.602], [-0.87, 11.008, 15.667], [2.303, 5.425, 15.674], [0.778, 8.294, 15.718], [5.227, 5.362, 16.331], [0.221, 13.764, 16.394], [3.57, 8.07, 16.53], [1.968, 10.76, 16.605], [1.547, 1.433, 17.048], [-1.747, 6.873, 17.122], [0.027, 4.03, 17.09], [-3.318, 9.696, 17.128], [-2.23, 12.257, 17.782], [2.754, 3.86, 17.906], [1.057, 6.613, 17.959], [-0.61, 9.395, 17.948], [5.425, 3.548, 18.706], [3.865, 6.305, 18.766], [2.221, 9.107, 18.806], [0.533, 12.03, 18.667], [0.086, 2.279, 19.404], [-1.522, 5.116, 19.388], [-3.18, 7.948, 19.41], [-4.8, 10.793, 19.294], [2.846, 2.006, 20.131], [1.219, 4.79, 20.191], [-0.43, 7.642, 20.215], [-2.081, 10.506, 20.152], [3.946, 4.507, 21.013], [2.324, 7.332, 20.938], [0.682, 10.197, 20.847], [-0.94, 13.006, 20.86], [0.22, 0.439, 21.594], [-1.432, 3.308, 21.61], [-3.08, 6.107, 21.581], [-4.724, 8.979, 21.558], [1.328, 2.989, 22.42], [-0.344, 5.829, 22.402], [-1.993, 8.651, 22.392], [-3.58, 11.458, 22.372], [4.144, 2.619, 23.129], [2.401, 5.603, 23.146], [0.733, 8.395, 23.067], [-0.834, 11.139, 23.066]]}}], "notes_on_the_results": {"notes": ["in cell 1 the two interfaces together are rich in the semiconductor's anions, as the search could choose among a face's endings and add atoms; a real contact with fewer to draw on could have another barrier", "a negative interface energy may mean that the two crystals gain by reacting, or may come from where a free chemical potential was put in its range. The barrier is that of the arrangements found, and another search could give a different one", "the search could add or remove atoms at the chemical potentials given, as if from a reservoir, and the interface energy includes what that gained; had the two crystals been their only source, with pure elements left over, the same cells would give 0.43 J/m², or less if those elements reacted in turn", "the calculated gap is 0.2 to 0.4 eV narrower than the measured one"]}, "run_times": ["structure search with the learned potential PET-MAD, 2 runs (100 to 161 atoms): 363 to 524 s each on 16 vCPUs (Intel Xeon).", "r²SCAN relaxation in our DFT code (161 atoms): 829 s on 16 vCPUs (AMD EPYC).", "r²SCAN single point in our DFT code (161 atoms): 608 s on 60 vCPUs (Intel Xeon)."]}